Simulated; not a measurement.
{"formula": "ScMgZr2N", "space_group": "P4/mmm", "property": "relaxed structure and formation energy", "method": {"name": "r²SCAN", "program": "dft", "known_error": "On compounds other than oxides and halides in our tests, it missed measured formation enthalpies by 0.06 eV per atom and volumes by 1.6% on average. Its competing phases and elements may have used any of our builds. Put on one zero, their energies agreed within 0.13 meV per atom in nine of ten, but about one magnetic run in fifty ended in another state."}, "notes": ["A learned potential took the relaxation's first steps, and DFT finished it. No distortion of lower symmetry was looked for, except any that an order of spins or orbitals brings, so the crystal may be unstable against one.", "The hull is built from a list of measured and predicted phases of these elements, in the same method. Most of those were relaxed by a learned potential and then loosely by DFT, which in a few left the potential's cell as it was.", "In our tests the cohesive energies of 22 transition metals missed by 0.4 eV per atom on average, and a compound carries its elements' errors in proportion.", "The states at the Fermi level are averaged over about 0.1 eV.", "The formation energy is relative to hcp Sc (ferromagnetic in r²SCAN, unlike the real metal; the moments lower that metal by about 40 meV per Sc atom), hcp Mg, ω-Zr (lower in r²SCAN than its usual form) and N₂ molecules.", "Our list of phases has no other structure of this formula, so none was compared."], "values": {"formation_energy_eV_per_atom": -0.845, "energy_above_hull_meV_per_atom": 41, "cohesive_energy_eV_per_atom": 5.23, "band_gap_eV": 0.0, "states_at_fermi_level_per_eV_per_atom": 0.44, "unenhanced_sommerfeld_coefficient_mJ_per_K2_per_mol_of_atoms": 1.03, "density_g_per_cm3": 4.82, "volume_Å3_per_atom": 18.32, "magnetic_order": "none", "dimensions_of_bonding": 3, "is_polar": false, "nearest_neighbours_Å": {"Sc–N": 2.24, "Zr–N": 2.26, "Mg–Zr": 3.18}, "neighbours": {"Sc": "2 N at 2.24 Å (180° apart), 8 Zr at 3.18 Å and 4 Mg at 3.20 Å", "Mg": "8 Zr at 3.18 Å and 4 Sc at 3.20 Å [cuboctahedron]", "Zr": "2 N at 2.26 Å (180° apart), 4 Sc at 3.18 Å, 4 Mg at 3.18 Å and 4 Zr at 3.20 Å", "N": "2 Sc at 2.24 Å and 4 Zr at 2.26 Å [NSc₂Zr₄ octahedron]"}, "lowest_mixture_of_other_formulas": [{"formula": "Sc5ZrN6", "space_group": "C2/m", "share_of_atoms": 0.4, "formation_energy_eV_per_atom": -2.178, "structure_is_from": "Alexandria"}, {"formula": "MgZr", "space_group": "P4/nmm", "share_of_atoms": 0.356, "formation_energy_eV_per_atom": -0.023, "structure_is_from": "OQMD"}, {"formula": "ScZr8", "space_group": "P6/mmm", "share_of_atoms": 0.2, "formation_energy_eV_per_atom": -0.02, "structure_is_by_analogy": true}, {"formula": "ScMg2Zr", "space_group": "P4mm", "share_of_atoms": 0.044, "formation_energy_eV_per_atom": -0.057, "structure_is_from": "Alexandria"}], "energy_above_that_mixture_meV_per_atom": 41}, "structure": {"cell": {"a": 4.52, "c": 4.484}, "sites": [["Sc", "1a", 0, 0, 0], ["Mg", "1c", 0.5, 0.5, 0], ["Zr", "2e", 0, 0.5, 0.5], ["N", "1b", 0, 0, 0.5]], "relaxed_in": "r²SCAN", "before_relaxation": {"source": "a calculated one from the Alexandria database", "space_group": "P4/mmm", "cell": {"a": 4.543, "c": 4.49}, "sites": [["Sc", "1a", 0, 0, 0], ["Mg", "1c", 0.5, 0.5, 0], ["Zr", "2e", 0, 0.5, 0.5], ["N", "1b", 0, 0, 0.5]]}}, "notes_on_the_results": {"notes": ["No lower state came from starting with parallel or opposed spins."]}, "run_times": {"relaxation_and_ground_state": ["The learned potential PET-MAD, first guess at the structure, which DFT may not use (5 atoms): 13 s on 4 vCPUs (AMD EPYC).", "r²SCAN single point, 13 runs: from 6 s (5 atoms, 320 k-points, light settings) to 19 s (10 atoms, 160 k-points, spin-polarised, light settings) on 4 vCPUs (AMD EPYC), summing to 2.2 min.", "r²SCAN relaxation (5 atoms, 384 k-points, 5 steps): 11 s on 4 vCPUs (AMD EPYC).", "r²SCAN single point with band energies (5 atoms, 432 k-points, bands at 228 k-points): 12 s on 4 vCPUs (AMD EPYC).", "Together these used 11 vCPU-minutes."]}}